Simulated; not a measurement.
{"formula": "Sr4Nb2O9", "space_group": "P1", "property": "refractive index and optical absorption", "method": {"name": "r²SCAN by independent particles, moved to HSE06's gap, without excitons, local fields, phonons or spin–orbit coupling", "program": "dft", "known_error": "In our tests on 54 crystals with direct gaps over 1.2 eV, it missed the refractive index measured below the gap by 3% on average, while Abbe numbers were about a quarter too high, and absorption near the edge was often only half the measured."}, "notes": ["The onsets share the error of HSE06's gap. In our tests on 35 oxides of early transition metals to which it gave over 4 eV, HSE06's gap was always wider than the measured one, mostly an edge of absorption, by 1.0 eV on average.", "The remaining notes are on the crystal's structure and ground state.", "In a wide-gap oxide of Ti, V, Nb, Ta, Mo or W, the gap in r²SCAN is typically 0 to 15% below the measured edge of absorption, by our tests."], "caution": "The crystal's structure or ground state is in some doubt; see the notes after the results.", "values": {"refractive_index_at_long_wavelengths": 1.9, "electronic_permittivity": 3.6, "refractive_index_at_589_nm": 1.93, "refractive_index_at_589_nm_by_polarisation": {"at 8° from b": 1.92, "nearly perpendicular to the ab plane": 1.92, "nearly perpendicular to the bc plane": 1.96}, "birefringence_at_long_wavelengths": 0.041, "birefringence_at_589_nm": 0.046, "abbe_number": 34, "onset_of_direct_absorption_at_1_per_μm_eV": 4.98, "onset_above_band_gap_eV": 0.38, "onset_of_direct_absorption_at_10_per_μm_eV": 5.5, "direct_absorption_at_589_nm_per_μm": 0, "efficiency_of_an_ideal_solar_cell_0.5_μm_thick_by_direct_absorption_percent": 0.0}, "structure": {"cell": {"a": 5.977, "b": 6.058, "c": 15.196, "alpha": 94.51, "beta": 93.47, "gamma": 117.42}, "sites": [["Sr", "1a", 0, 0, 0], ["Sr", "1a", -0.0051, 0.0394, 0.5217], ["Sr", "1a", 0.2112, 0.5609, 0.7383], ["Sr", "1a", 0.3313, 0.6121, 0.1759], ["Sr", "1a", 0.6115, 0.3361, 0.8935], ["Sr", "1a", 0.6446, 0.2631, 0.1214], ["Sr", "1a", 0.7285, 0.3522, 0.371], ["Sr", "1a", 0.8878, 0.9057, 0.7697], ["Nb", "1a", 0.0441, -0.0316, 0.2615], ["Nb", "1a", 0.2585, 0.5906, 0.9561], ["Nb", "1a", 0.3401, 0.711, 0.4508], ["Nb", "1a", 0.5269, 0.1444, 0.6616], ["O", "1a", -0.0167, 0.1461, 0.1767], ["O", "1a", -0.0676, 0.3776, 0.011], ["O", "1a", -0.0006, 0.1155, 0.3638], ["O", "1a", 0.0607, 0.6934, 0.8742], ["O", "1a", 0.0921, 0.4877, 0.5076], ["O", "1a", 0.1665, 0.6853, 0.3416], ["O", "1a", 0.1566, 0.2788, 0.8658], ["O", "1a", 0.176, 0.9099, 0.6453], ["O", "1a", 0.3897, 0.0661, 0.2485], ["O", "1a", 0.3318, 0.858, 0.0517], ["O", "1a", 0.47, 0.0434, 0.5088], ["O", "1a", 0.4084, 0.4232, 0.0374], ["O", "1a", 0.5412, 0.0208, 0.7686], ["O", "1a", 0.5601, 0.4585, 0.6984], ["O", "1a", 0.5762, 0.7403, 0.9034], ["O", "1a", 0.6138, 0.6477, 0.447], ["O", "1a", 0.7682, 0.6444, 0.2291], ["O", "1a", 0.8542, 0.1709, 0.6493]], "relaxed_in": "r²SCAN", "starting_structure": "a calculated one from the Materials Project"}, "ground_state": {"method": "r²SCAN", "program": "dft", "energy_above_hull_meV_per_atom": 87, "magnetic_order": "none"}, "notes_on_the_results": {"notes": ["Every transition is moved up by 0.93 eV, which makes the least direct gap 4.59 eV, as in HSE06. That is also its band gap.", "The transition across r²SCAN's least direct gap, at Γ, is weak: its Kane energy 2|p|²/m is 0.04 eV, as a mean over polarisations. The first transition at that point whose mean Kane energy is 1 eV or more lies 1.79 eV higher.", "Direct absorption that is under 1 per μm, but can still matter in a thick piece, begins at the least direct gap of 4.59 eV.", "Some polarisation reaches 1 per μm at 4.94 eV, and at 5.09 eV all of them do, a spread of 0.15 eV. The first polarisation lies at 48° from c and the last at 17° from b, 84° apart.", "Up to 12 eV, the mean ε₂, smoothed by 0.1 eV, has peaks of 4.0 at 6.7 eV and 4.9 at 9.6 eV.", "The remaining notes are on the crystal's structure and ground state.", "The crystal's relaxation moved far from the starting structure.", "The crystal lies 87 meV per atom above another structure of this formula, one from the Materials Project in space group P6_3/m."]}, "run_times": {"this_property": ["HSE06 single point with band energies (30 atoms, 12 k-points, bands at 9 k-points): 68 s on 16 vCPUs (AMD EPYC).", "r²SCAN single point with independent-particle optics (30 atoms, 40 k-points, 20-point k-mesh for the optics, 279 bands, k·p interpolation between the k-points): 81 s on 16 vCPUs (AMD EPYC).", "r²SCAN single point with independent-particle optics (30 atoms, 40 k-points, 1 k-point for the optics, 115 empty bands): 39 s on 16 vCPUs (AMD EPYC).", "Together these used 50 vCPU-minutes."]}}